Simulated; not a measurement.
{"formula": "NaPbGaF6", "space_group": "P312", "property": "electric field gradients and quadrupole couplings", "method": {"name": "r²SCAN", "program": "dft", "known_error": "In our tests on 74 crystals, 83 quadrupole couplings of various elements lay typically 10% from the measured ones, and within 25% four times in five, though small ones can be far off."}, "notes": ["The gradients are for atoms at rest. Vzz is the tensor's principal value of largest size. A coupling is the size of eQVzz/h, for the isotope's tabulated quadrupole moment Q (Stone, IAEA, INDC(NDS)-0833, 2021).", "Spin–orbit coupling is left out, which can move the gradients at and beside Pb. In our tests it moved some heavy elements' by next to nothing, and Bi's in Bi₂Se₃ by over half.", "We haven't compared a gradient at Pb with measurement, so the known error doesn't cover it.", "The remaining notes are on the crystal's structure and ground state.", "Without spin–orbit coupling, the gap in r²SCAN of a halide of Tl or Pb is typically about 10% too narrow.", "With spin–orbit coupling a gap in r²SCAN is usually too narrow, so it needn't be nearer the real one than the gap without."], "values": {"sites": {"Na": {"Vzz_1e21_V_per_m2": 0.76, "asymmetry": 0.0, "isotope": "23Na", "quadrupole_coupling_size_MHz": 1.91, "highest_NQR_line_MHz": 0.954}, "Pb": {"Vzz_1e21_V_per_m2": -2.74, "asymmetry": 0.0}, "Ga": {"Vzz_1e21_V_per_m2": 0.41, "asymmetry": 0.0, "Vzz_axis": "along c", "isotope": "69Ga", "quadrupole_coupling_size_MHz": 1.69, "highest_NQR_line_MHz": 0.843}, "F": {"Vzz_1e21_V_per_m2": 9.29, "asymmetry": 0.32}}}, "structure": {"cell": {"a": 5.51, "c": 5.064}, "sites": [["Na", "1a", 0, 0, 0], ["Pb", "1d", "1/3", "2/3", 0.5], ["Ga", "1e", "2/3", "1/3", 0], ["F", "6l", 0.3801, 0.0521, 0.7871]], "relaxed_in": "r²SCAN", "starting_structure": "a calculated one from the Alexandria database"}, "ground_state": {"method": "r²SCAN", "program": "dft", "energy_above_hull_meV_per_atom": 16, "magnetic_order": "none"}, "notes_on_the_results": {"notes": ["By Löwdin's projections, Ga's p orbital along the axis of Vzz holds 0.37 electrons, and the two across it 0.38 each on average. These counts move charge from anions to cations, so they compare only between sites with like neighbours, and to about 0.03 electron. In our tests an imbalance of under 0.2 electron followed the gradient poorly."]}, "run_times": {"this_property": ["r²SCAN single point with electric field gradients (9 atoms, 324 k-points): 23 s on 4 vCPUs (Intel Xeon).", "r²SCAN single point (9 atoms, 324 k-points): 29 s on 4 vCPUs (Intel Xeon).", "Together these used 3.5 vCPU-minutes."]}}